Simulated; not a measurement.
{"formula": "Ba3B2S6", "space_group": "C2/m", "property": "effective masses", "method": {"name": "r²SCAN+rVV10 without spin–orbit coupling or phonons, as the bare bands' conductivity masses, averaged over each edge's carriers at 300 K", "program": "The DFT code and BoltzTraP2 26.3.1", "known_error": "In our tests against HSE06 with spin–orbit coupling, r²SCAN's mean masses were 8% off for the electrons of 12 semiconductors and 13% off for the holes of nine, which were mostly too light."}, "notes": ["A carrier's mass is the harmonic mean over directions.", "The distance to the next band is the least at one k-point, among the states within 0.1 eV of the edge.", "Values are capped at 50 mₑ. A heavier mass is only rough, and the interpolation's noise can make it far too light.", "Coordinates of k are in the reciprocal axes of the conventional cell.", "The remaining notes are on the crystal's structure and ground state.", "The gap in r²SCAN+rVV10 is typically 20 to 30% too narrow, by our tests."], "caution": "The crystal's structure or ground state is in some doubt; see the notes after the results.", "structure": {"cell": {"a": 7.243, "b": 6.671, "c": 12.168, "beta": 101.53}, "sites": [["Ba", "2a", 0, 0, 0], ["Ba", "4i", 0.1754, 0, 0.3542], ["B", "4i", 0.2562, 0, 0.7626], ["S", "4i", 0.3041, 0, 0.6179], ["S", "8j", 0.2023, 0.2325, 0.8254]], "relaxed_in": "r²SCAN+rVV10", "starting_structure": "a calculated one from the Alexandria database"}, "values": {"electron_mass_mₑ": 0.94, "electron_masses_by_direction_mₑ": {"normal to the ab plane": 0.75, "along a": 0.97, "along b": 1.2}, "electron_density_of_states_mass_mₑ": 1.4, "effective_density_of_conduction_states_at_300_K_per_cm3": 4e+19, "conduction_bottom_at": "near k = (0, 0.21, 0)", "distance_to_the_next_conduction_band_eV": 0.19, "hole_mass_mₑ": 0.72, "hole_masses_by_direction_mₑ": {"along a": 0.42, "along b": 0.56, "normal to the ab plane": "over 50"}, "hole_density_of_states_mass_mₑ": 1.3, "effective_density_of_valence_states_at_300_K_per_cm3": 3.8e+19, "valence_top_at": "zone-boundary point k = (1, 0, −0.5)", "distance_to_the_next_valence_band_eV": 0.08}, "ground_state": {"method": "r²SCAN+rVV10", "program": "dft", "energy_above_hull_meV_per_atom": 64, "magnetic_order": "none"}, "notes_on_the_results": {"notes": ["Holes, whose edge lies at the zone-boundary point k = (1, 0, −0.5): 0.42 mₑ along a, 0.56 along b and 120 normal to the ab plane, with a harmonic mean of 0.72. Their density-of-states mass, with all bands and valleys, is 1.33 mₑ. At the edge's own wavevector, the next band lies 0.15 eV lower. Among the states within 0.1 eV of the edge, that vertical distance falls to about 0.08 eV.", "The remaining notes are on the crystal's structure and ground state.", "Another structure of this formula, one built by analogy with a form of Sr₃B₂S₆, in space group C2/c, lies 53 meV per atom below the crystal."]}, "run_times": {"this_property": ["r²SCAN+rVV10 single point with band energies, 6 runs (11 atoms, 36 k-points): from 7 s (bands at 55 k-points) to 15 s (bands at 320 k-points) on 16 vCPUs (AMD EPYC), summing to 71 s.", "r²SCAN+rVV10 single point with band energies (11 atoms, 36 k-points, bands at 1 k-point): 9 s on 4 vCPUs (AMD EPYC).", "BoltzTraP2, band interpolation and Boltzmann transport (11 atoms, 6 bands, 679 irreducible k-points): 30 s on 4 vCPUs (AMD EPYC).", "Together these used 22 vCPU-minutes."]}}